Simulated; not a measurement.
{"material": "amorphous Si₀.₈Al₀.₂O₁.₉ on monolayer WS₂", "family": "amorphous insulators on monolayer channels", "design": {"channel": "WS2", "host": "Si", "guest": "Al", "share": 0.2, "nitrogen": 0}, "what": "one periodic stack of amorphous Si₀.₈Al₀.₂O₁.₉ and monolayer WS₂, with two interfaces", "formula": "Al8W12H8O80S24Si32", "method": "A stack is periodic, with one perfect trigonal prismatic sheet of 12 formula units between the two faces of a film of the insulator. The film was melted and quenched alone by the learned potential PET-MAD, with every mass set to 25 u, and four hydrogens on each face, which extra anions balance (two H₂O in an oxide). Restraints kept it within 21 Å, the anions apart, and each hydrogen on an anion near its face. That potential, with D3's dispersion, laid the sheet on the film and set the stack's height. Then r²SCAN+rVV10 relaxed its atoms for up to about eight steps at Γ, and r²SCAN at one other k-point lined up the sheet and the film's middle by the potentials at their atoms. The insulator's edges are medians over 6 cells of the glass alone, which PET-MAD quenched and r²SCAN relaxed. They are from PBE0 with 1/ε∞ of exact exchange, in one snapshot of PET-MAD's zero-point and 300 K vibrations. The sheet is cut from the 2H crystal, as r²SCAN+rVV10 relaxes that. Its edges are the free sheet's in HSE06, each moved as spin–orbit coupling moves r²SCAN's. The code is our DFT code, but for the crystal, the spin–orbit shifts and the glass's ε∞, which are VASP's.", "check_against_measurements": {"summary": "This method failed its check, against 20 barriers for holes by photoemission on MoS₂ and WS₂ of one or more layers. A change of insulator was 1.31 eV off (root mean square), where 0.5 was allowed and predicting no change gives 1.28. The values were 1.0 eV off, and the worst, one each of TiO₂ and ZnO, 2.5 eV. Three changes of channel on silica were 0.95 eV off, against 0.57. Six conduction edges by internal photoemission were from 0.4 eV too low to 1.4 eV too high. These figures are from before hydrogen was tethered to the anions in the melt. The channel's gap, which the barrier for electrons subtracts, is unchecked, as are the density, the permittivity and the bonds.", "properties": {}}, "caveats": ["The barriers rest on the dipoles of the film's faces, which the potential and the assumed amount of hydrogen set, and the standard errors leave that out. The potential feels no long-range field, and nothing keeps a film unpolarised. So a stack's barriers are for the film's middle, between faces whose own can differ by 2 eV. An insulator that is grown on a sheet may meet it quite differently, and its screening of the sheet's gap isn't included.", "A stack has a gap if r²SCAN gives it over 0.3 eV at its one k-point. The others are averaged in, and the mean is unsound if they are the majority.", "By our own rule, a cell is partly crystallised if its cations' strongest Bragg peak is over half a perfect crystal's. Glassy ones have 0.15 to 0.4 of it, and some lie between.", "The hybrid's gaps of these glasses can miss those of real films by about 2 eV either way. Silica's is 9.9 eV against a measured 8.9 (Afanas'ev and Stesmans, 2000).", "The quick quench leaves defects in some films, such as molecules of water, or silicon with under four anions."], "against_photoemission": "This very pair wasn't compared. In the check's SiO₂ on monolayer WS₂, the barrier for holes is 0.97 eV above one group's measured value. In the check's SiO₂ on multilayer WS₂, the insulator's conduction edge over the channel's valence edge is 0.59 eV above one group's measured value, and the barrier for holes is 0.85 eV above one group's measured value. This design may miss by another amount.", "this_stack": {"electron_barrier_ev": 4.839, "hole_barrier_ev": 2.048, "r2scan_gap_at_one_k_point_ev": 0.068}, "mean_of_all_stacks": {"electron_barrier_ev": 2.526, "hole_barrier_ev": 4.361, "percent_with_a_gap": 93.75}, "partly_crystallised": false, "strongest_bragg_peak_of_the_cations": 0.233, "closest_pair_across_without_hydrogen": {"atoms": "S–Si", "angstrom": 2.31}, "hydrogens_on_no_anion": 0, "oxygens_with_two_or_more_hydrogens": 1, "silicons_with_under_four_anions": 1, "quench_ps": 13.8, "structure_from_learned_potential": {"lattice_angstrom": [[10.97, 0.0, 0.0], [-5.485, 9.5, 0.0], [0.0, 0.0, 26.199]], "sites_fractional": [["W", 0.1713, 0.6988, 0.0609], ["S", 0.8382, 0.3659, 0.0009], ["S", 0.8385, 0.3669, 0.1202], ["W", 0.339, 0.0331, 0.0611], ["S", 0.0049, 0.7001, 0.0016], ["S", 0.0043, 0.6983, 0.1206], ["W", 0.1709, 0.1988, 0.0604], ["S", 0.8397, 0.8676, 0.0029], ["S", 0.8383, 0.8658, 0.1214], ["W", 0.3387, 0.5334, 0.0601], ["S", 0.0042, 0.1988, 0.001], ["S", 0.0062, 0.2006, 0.1206], ["W", 0.506, 0.8661, 0.0607], ["S", 0.1709, 0.5323, 0.001], ["S", 0.172, 0.5319, 0.1202], ["W", 0.5057, 0.3666, 0.0605], ["S", 0.1718, 0.0318, 0.0015], ["S", 0.1725, 0.034, 0.1205], ["W", 0.6716, 0.6993, 0.0614], ["S", 0.3386, 0.3659, 0.0006], ["S", 0.3373, 0.3663, 0.1187], ["W", 0.8388, 0.0333, 0.0616], ["S", 0.5068, 0.6998, 0.0008], ["S", 0.5042, 0.6991, 0.1201], ["W", 0.6722, 0.1997, 0.061], ["S", 0.3387, 0.8659, 0.0017], ["S", 0.3388, 0.8659, 0.1203], ["W", 0.8382, 0.5326, 0.0605], ["S", 0.5055, 0.1997, 0.0016], ["S", 0.5057, 0.2007, 0.1205], ["W", 0.0056, 0.866, 0.0616], ["S", 0.6718, 0.5341, 0.0014], ["S", 0.6723, 0.5325, 0.1202], ["W", 0.0044, 0.3655, 0.0608], ["S", 0.673, 0.0332, 0.0014], ["S", 0.6715, 0.0331, 0.1208], ["O", 0.4723, 0.5526, 0.5591], ["Si", 0.0193, 0.1171, 0.8023], ["Al", 0.6049, 0.8598, 0.2898], ["O", 0.1935, 0.9423, 0.7123], ["O", 0.2065, 0.685, 0.8353], ["O", 0.9769, 0.0889, 0.5045], ["O", 0.6634, 0.4739, 0.7241], ["O", 0.4547, 0.7063, 0.6355], ["O", 0.9314, 0.3145, 0.6023], ["O", 0.7052, 0.1832, 0.5495], ["Si", 0.9695, 0.2657, 0.3714], ["O", 0.0784, 0.469, 0.7697], ["Si", 0.4781, 0.0706, 0.4442], ["O", 0.0437, 0.0262, 0.4117], ["O", 0.8239, 0.2453, 0.3452], ["Si", 0.8211, 0.6304, 0.8706], ["Si", 0.3743, 0.4266, 0.4202], ["O", 0.244, 0.1547, 0.3239], ["O", 0.8485, 0.7885, 0.4827], ["Si", 0.8281, 0.9169, 0.8937], ["Si", 0.5214, 0.5, 0.716], ["Si", 0.0646, 0.8668, 0.5682], ["O", 0.2647, 0.6313, 0.305], ["O", 0.9362, 0.2032, 0.4284], ["Si", 0.6788, 0.2665, 0.3537], ["O", 0.332, 0.4645, 0.4746], ["O", 0.922, 0.1782, 0.7857], ["Si", 0.2422, 0.4959, 0.3359], ["O", 0.0584, 0.4234, 0.8698], ["Si", 0.5829, 0.5568, 0.2652], ["Si", 0.0654, 0.3141, 0.6293], ["Al", 0.9535, 0.3105, 0.7409], ["O", 0.5776, 0.1611, 0.3961], ["O", 0.6927, 0.7204, 0.6141], ["O", 0.8182, 0.0471, 0.6057], ["O", 0.5055, 0.5316, 0.2092], ["Si", 0.4398, 0.6039, 0.506], ["Si", 0.782, 0.1705, 0.6008], ["O", 0.7293, 0.6694, 0.3961], ["Si", 0.0544, 0.083, 0.5559], ["O", 0.0917, 0.427, 0.3665], ["O", 0.5, 0.1646, 0.88], ["Si", 0.6631, 0.3239, 0.74], ["Si", 0.3166, 0.7783, 0.338], ["O", 0.5723, 0.6782, 0.4661], ["Si", 0.5263, 0.6163, 0.6163], ["O", 0.4388, 0.3819, 0.85], ["Si", 0.2343, 0.8703, 0.6672], ["Si", 0.9249, 0.693, 0.478], ["O", 0.6039, 0.7044, 0.2846], ["O", 0.3854, 0.7154, 0.5139], ["O", 0.4988, 0.1959, 0.5981], ["O", 0.8041, 0.7577, 0.8984], ["O", 0.7828, 0.6293, 0.8123], ["O", 0.9855, 0.6745, 0.8798], ["O", 0.1068, 0.2113, 0.5946], ["O", 0.3155, 0.9951, 0.4308], ["Al", 0.579, 0.3554, 0.8536], ["Al", 0.7639, 0.1847, 0.274], ["O", 0.9266, 0.762, 0.7238], ["O", 0.3896, 0.3961, 0.7514], ["Si", 0.1417, 0.1472, 0.3705], ["Al", 0.2017, 0.8297, 0.4055], ["O", 0.0281, 0.2738, 0.6879], ["Si", 0.9334, 0.0581, 0.4451], ["O", 0.5211, 0.423, 0.4224], ["Si", 0.1588, 0.5202, 0.8222], ["O", 0.2996, 0.7398, 0.3986], ["O", 0.3067, 0.241, 0.2285], ["Al", 0.7652, 0.6567, 0.7494], ["Si", 0.6907, 0.5098, 0.4138], ["Si", 0.0607, 0.8913, 0.7496], ["O", 0.1073, 0.8533, 0.8037], ["O", 0.3039, 0.5129, 0.8218], ["O", 0.2435, 0.9046, 0.8883], ["O", 0.1645, 0.0252, 0.543], ["O", 0.6478, 0.8776, 0.5352], ["O", 0.2128, 0.8435, 0.3364], ["O", 0.2346, 0.3832, 0.2934], ["O", 0.3987, 0.975, 0.6571], ["O", 0.79, 0.5355, 0.4643], ["O", 0.1365, 0.8493, 0.6177], ["O", 0.4766, 0.8772, 0.3185], ["Si", 0.524, 0.1348, 0.6521], ["Si", 0.539, 0.1362, 0.5477], ["O", 0.1803, 0.2355, 0.816], ["O", 0.0207, 0.17, 0.3412], ["O", 0.6742, 0.1434, 0.6475], ["O", 0.0408, 0.7393, 0.4353], ["O", 0.0282, 0.0166, 0.7593], ["O", 0.6195, 0.2958, 0.799], ["Al", 0.7586, 0.8798, 0.5838], ["O", 0.3713, 0.5258, 0.3745], ["O", 0.727, 0.0157, 0.2652], ["O", 0.7774, 0.9305, 0.4284], ["O", 0.7291, 0.4265, 0.371], ["O", 0.534, 0.9632, 0.4616], ["Si", 0.1328, 0.7752, 0.8501], ["O", 0.4557, 0.9635, 0.5531], ["O", 0.8902, 0.2981, 0.2319], ["O", 0.0002, 0.7247, 0.5345], ["Si", 0.3165, 0.2953, 0.2874], ["O", 0.2125, 0.718, 0.6794], ["O", 0.7347, 0.5646, 0.2611], ["O", 0.9436, 0.9179, 0.5804], ["O", 0.1966, 0.4698, 0.6231], ["Al", 0.2811, 0.6311, 0.6487], ["O", 0.8082, 0.3324, 0.7291], ["O", 0.5307, 0.2179, 0.7037], ["O", 0.5078, 0.1788, 0.4923], ["O", 0.481, 0.4108, 0.2975], ["O", 0.4818, 0.4849, 0.6563], ["O", 0.9508, 0.0106, 0.8533], ["O", 0.2455, 0.2719, 0.408], ["O", 0.6106, 0.6605, 0.7355], ["O", 0.639, 0.2339, 0.2943], ["Si", 0.5101, 0.8808, 0.5159], ["Si", 0.7265, 0.7685, 0.4427], ["Si", 0.3283, 0.3816, 0.81], ["O", 0.7143, 0.4755, 0.893], ["H", 0.7282, 0.4761, 0.2701], ["H", 0.9361, 0.398, 0.2368], ["H", 0.2268, 0.1513, 0.2201], ["H", 0.441, 0.4338, 0.2016], ["H", 0.2755, 0.8724, 0.9169], ["H", 0.5279, 0.1264, 0.8517], ["H", 0.0965, 0.4572, 0.9032], ["H", 0.3991, 0.0984, 0.8844]]}, "structure_after_r2scan": {"lattice_angstrom": [[10.97, 0.0, 0.0], [-5.485, 9.5, 0.0], [0.0, 0.0, 26.199]], "sites_fractional": [["W", 0.205, 0.7582, 0.0547], ["S", 0.8716, 0.4251, 0.9944], ["S", 0.8722, 0.4259, 0.1143], ["W", 0.372, 0.0924, 0.0548], ["S", 0.0392, 0.757, 0.9945], ["S", 0.0385, 0.7595, 0.1143], ["W", 0.204, 0.2583, 0.0537], ["S", 0.872, 0.9276, 0.9941], ["S", 0.8725, 0.9263, 0.1128], ["W", 0.3718, 0.592, 0.0542], ["S", 0.0396, 0.261, 0.9935], ["S", 0.0376, 0.2581, 0.1141], ["W", 0.5401, 0.9254, 0.0544], ["S", 0.2052, 0.5923, 0.9944], ["S", 0.2051, 0.5914, 0.1142], ["W", 0.5377, 0.4251, 0.0554], ["S", 0.2077, 0.0931, 0.9939], ["S", 0.2038, 0.0913, 0.1139], ["W", 0.7042, 0.7573, 0.0537], ["S", 0.3722, 0.4254, 0.9943], ["S", 0.3681, 0.4239, 0.1139], ["W", 0.872, 0.0948, 0.0534], ["S", 0.538, 0.7584, 0.994], ["S", 0.5396, 0.7581, 0.1143], ["W", 0.7052, 0.2588, 0.0547], ["S", 0.3729, 0.9255, 0.9953], ["S", 0.3729, 0.9252, 0.1145], ["W", 0.8715, 0.592, 0.0542], ["S", 0.5383, 0.2599, 0.9955], ["S", 0.5386, 0.2584, 0.115], ["W", 0.0407, 0.9252, 0.0535], ["S", 0.7018, 0.5879, 0.9955], ["S", 0.7062, 0.5935, 0.1146], ["W", 0.0386, 0.4252, 0.0542], ["S", 0.7039, 0.0931, 0.994], ["S", 0.7066, 0.0924, 0.1145], ["O", 0.4603, 0.5378, 0.5624], ["Si", 0.008, 0.0984, 0.8079], ["Al", 0.5993, 0.8469, 0.293], ["O", 0.168, 0.9329, 0.71], ["O", 0.214, 0.6642, 0.8365], ["O", 0.9614, 0.0746, 0.5031], ["O", 0.6565, 0.4585, 0.7272], ["O", 0.4362, 0.6861, 0.6398], ["O", 0.9167, 0.2964, 0.6084], ["O", 0.6933, 0.1657, 0.5536], ["Si", 0.9569, 0.2516, 0.3683], ["O", 0.0793, 0.4463, 0.7726], ["Si", 0.4705, 0.0583, 0.4477], ["O", 0.0283, 0.0112, 0.4096], ["O", 0.8123, 0.2349, 0.3421], ["Si", 0.8217, 0.6089, 0.8693], ["Si", 0.3613, 0.4093, 0.4224], ["O", 0.2396, 0.1462, 0.325], ["O", 0.8366, 0.7732, 0.482], ["Si", 0.8622, 0.9015, 0.9066], ["Si", 0.5096, 0.4777, 0.7182], ["Si", 0.0541, 0.8543, 0.5665], ["O", 0.2655, 0.6232, 0.3077], ["O", 0.9206, 0.1865, 0.425], ["Si", 0.6643, 0.2488, 0.3554], ["O", 0.3212, 0.4473, 0.4771], ["O", 0.9125, 0.1588, 0.7894], ["Si", 0.2357, 0.4812, 0.336], ["O", 0.0692, 0.408, 0.8757], ["Si", 0.5881, 0.5468, 0.269], ["Si", 0.0522, 0.2929, 0.6322], ["Al", 0.9493, 0.2915, 0.7426], ["O", 0.5784, 0.1521, 0.4022], ["O", 0.678, 0.7058, 0.6189], ["O", 0.8077, 0.0293, 0.6084], ["O", 0.5292, 0.5169, 0.2099], ["Si", 0.428, 0.5872, 0.5086], ["Si", 0.7691, 0.1508, 0.6047], ["O", 0.7118, 0.6512, 0.3963], ["Si", 0.039, 0.0675, 0.5544], ["O", 0.0814, 0.4125, 0.3638], ["O", 0.502, 0.1405, 0.882], ["Si", 0.6628, 0.3109, 0.7415], ["Si", 0.3167, 0.7651, 0.3428], ["O", 0.56, 0.6619, 0.4685], ["Si", 0.5115, 0.6, 0.6198], ["O", 0.4276, 0.3448, 0.8534], ["Si", 0.217, 0.8579, 0.6675], ["Si", 0.9142, 0.6791, 0.4768], ["O", 0.5935, 0.6906, 0.2857], ["O", 0.3718, 0.6976, 0.5167], ["O", 0.4887, 0.1794, 0.6024], ["O", 0.8326, 0.7465, 0.9039], ["O", 0.7764, 0.6319, 0.8151], ["O", 0.9813, 0.637, 0.8747], ["O", 0.0916, 0.1944, 0.5941], ["O", 0.3096, 0.9865, 0.4313], ["Al", 0.5737, 0.3288, 0.8557], ["Al", 0.7336, 0.1667, 0.2723], ["O", 0.9081, 0.7396, 0.7227], ["O", 0.3827, 0.3676, 0.7543], ["Si", 0.1304, 0.1353, 0.3698], ["Al", 0.1936, 0.8216, 0.4072], ["O", 0.0184, 0.245, 0.6908], ["Si", 0.9182, 0.0425, 0.4434], ["O", 0.5071, 0.4032, 0.4241], ["Si", 0.1604, 0.4974, 0.8252], ["O", 0.2825, 0.7215, 0.4028], ["O", 0.3079, 0.2297, 0.2298], ["Al", 0.7496, 0.6413, 0.751], ["Si", 0.6761, 0.4926, 0.4141], ["Si", 0.0415, 0.8633, 0.7504], ["O", 0.1014, 0.8127, 0.7979], ["O", 0.3013, 0.4839, 0.8263], ["O", 0.2286, 0.8816, 0.8851], ["O", 0.1509, 0.0122, 0.5409], ["O", 0.6343, 0.8598, 0.5383], ["O", 0.2144, 0.8326, 0.3382], ["O", 0.2329, 0.3741, 0.2922], ["O", 0.3833, 0.96, 0.6625], ["O", 0.7802, 0.5205, 0.4633], ["O", 0.1293, 0.8394, 0.6156], ["O", 0.4806, 0.8631, 0.3294], ["Si", 0.5126, 0.1166, 0.656], ["Si", 0.5272, 0.1188, 0.5517], ["O", 0.1721, 0.2077, 0.8169], ["O", 0.0121, 0.1583, 0.3385], ["O", 0.6596, 0.1188, 0.6515], ["O", 0.0286, 0.7286, 0.4332], ["O", 0.9938, 0.9673, 0.7761], ["O", 0.627, 0.2847, 0.8013], ["Al", 0.7457, 0.862, 0.5863], ["O", 0.3599, 0.5099, 0.3767], ["O", 0.7066, 0.0006, 0.2637], ["O", 0.7614, 0.9131, 0.4283], ["O", 0.7145, 0.4122, 0.3696], ["O", 0.5189, 0.9452, 0.4651], ["Si", 0.131, 0.747, 0.8467], ["O", 0.443, 0.946, 0.5571], ["O", 0.8355, 0.283, 0.2252], ["O", 0.9921, 0.7123, 0.5329], ["Si", 0.3162, 0.2868, 0.2883], ["O", 0.1924, 0.704, 0.6806], ["O", 0.7428, 0.5608, 0.2694], ["O", 0.9301, 0.9009, 0.579], ["O", 0.1804, 0.4512, 0.6287], ["Al", 0.2623, 0.6157, 0.651], ["O", 0.8086, 0.3205, 0.7301], ["O", 0.5267, 0.2039, 0.7074], ["O", 0.4956, 0.1623, 0.4967], ["O", 0.4792, 0.4031, 0.301], ["O", 0.4695, 0.4659, 0.6589], ["O", 0.9478, 0.0248, 0.8688], ["O", 0.2291, 0.2568, 0.4094], ["O", 0.591, 0.6367, 0.7394], ["O", 0.6053, 0.2011, 0.2988], ["Si", 0.4965, 0.863, 0.5194], ["Si", 0.7119, 0.7517, 0.4432], ["Si", 0.3231, 0.3525, 0.8126], ["O", 0.7105, 0.4587, 0.8928], ["H", 0.7674, 0.5302, 0.3003], ["H", 0.8514, 0.3772, 0.2282], ["H", 0.2727, 0.1302, 0.2278], ["H", 0.474, 0.4171, 0.2031], ["H", 0.2655, 0.8556, 0.914], ["H", 0.536, 0.1015, 0.8559], ["H", 0.9959, 0.4258, 0.8868], ["H", 0.3997, 0.0767, 0.8828]]}, "definitions": "The barrier for holes is the channel's valence edge less the insulator's, and that for electrons is the insulator's conduction edge less the channel's. By our own rule, the glass's valence edge passes over one filled level for every 20 anions, which in oxides usually puts it 0.2 to 0.7 eV under the highest, and with nitrogen can put it further. Its conduction edge passes over up to as many empty levels that are spread over fewer than ten atoms.", "run_times": ["r²SCAN and HSE06 on the channel in our DFT code, 2 runs (3 to 12 atoms): 22 to 28 s each on 16 vCPUs (AMD EPYC, Intel Xeon).", "melt, quench and vibrations of the glass with PET-MAD, 6 runs (116 atoms): 2,184 to 2,346 s each on 4 vCPUs (AMD EPYC).", "r²SCAN relaxation of the glass in our DFT code, 6 runs (116 atoms): 107 to 225 s each on 16 vCPUs (AMD EPYC, Intel Xeon).", "levels of the glass in our DFT code, once with HSE06 and twice with dielectric-dependent PBE0, 6 runs (116 atoms): 189 to 423 s each on 16 vCPUs (AMD EPYC).", "melt and quench of the film with PET-MAD, 16 runs (128 atoms): 1,757 to 4,243 s each on 4 vCPUs (AMD EPYC).", "relaxation of the sheet on the film with PET-MAD and D3, 16 runs (164 atoms): 246 to 964 s each on 4 vCPUs (AMD EPYC, Intel Xeon).", "r²SCAN+rVV10 relaxation of the stack in our DFT code, 16 runs (164 atoms): 51 to 255 s each on 16 vCPUs (AMD EPYC, Intel Xeon)."]}